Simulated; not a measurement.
{"formula": "BaAg2Sb2", "space_group": "P4/nmm", "property": "Mössbauer parameters", "of": {"nucleus": "121Sb"}, "method": {"name": "r²SCAN+rVV10", "program": "dft", "known_error": "In our tests its isomer shifts missed 16 measured ones by 0.5 mm/s on average, and its quadrupole couplings missed 83 measured ones of various elements, three of them Sb's, by 10% in the median."}, "notes": ["The parameters are for atoms at rest. Velocities are for the γ ray of 37.13 keV. The coupling is eQVzz, for the ground level's tabulated quadrupole moment Q of −543 mb (Stone, IAEA, INDC(NDS)-0833, 2021). A site's number counts its element's sites in the structure's order.", "The isomer shift is against InSb, from the density at the nucleus by a straight line that is fitted to the measured shifts of 16 sites. In our tests that line put InSb itself at +0.47 mm/s, and not at zero. How well it ranks similar crystals hasn't been tested.", "Spin–orbit coupling is left out, which can move the gradients at and beside Sb. In our tests it moved some heavy elements' by next to nothing, and Bi's in Bi₂Se₃ by over half."], "caution": "Some of these results are doubtful; see the notes after them.", "structure": {"origin_choice": 2, "cell": {"a": 4.809, "c": 11.583}, "sites": [["Ba", "2c", 0.25, 0.25, 0.2426], ["Ag", "2a", 0.75, 0.25, 0], ["Ag", "2c", 0.25, 0.25, 0.6335], ["Sb", "2b", 0.75, 0.25, 0.5], ["Sb", "2c", 0.25, 0.25, 0.8684]], "relaxed_in": "r²SCAN+rVV10", "starting_structure": "a calculated one from the Open Quantum Materials Database"}, "values": {"sites": {"Sb1": {"isomer_shift_mm_per_s": -1.75, "quadrupole_coupling_mm_per_s": 13.18, "Vzz_1e21_V_per_m2": -30.1, "asymmetry": 0, "Vzz_axis": "along c"}, "Sb2": {"isomer_shift_mm_per_s": 1.14, "quadrupole_coupling_mm_per_s": -1.25, "Vzz_1e21_V_per_m2": 2.86, "asymmetry": 0, "Vzz_axis": "along c (towards a neighbouring Ag)"}}, "mean_isomer_shift_mm_per_s": -0.31}, "ground_state": {"method": "r²SCAN+rVV10", "program": "dft", "energy_above_hull_meV_per_atom": 6, "magnetic_order": "none"}, "notes_on_the_results": {"notes": ["At Sb2, a coarser mesh of k-points changes the quadrupole coupling by 0.09 mm/s.", "By Löwdin's projections, Sb1's valence shell holds 1.75 s and 3.58 p electrons, of which the p orbital along the axis of Vzz holds 1.41 electrons, and the two across it 1.09 each on average; Sb2's valence shell holds 1.61 s and 4.01 p electrons, of which the p orbital along the axis of Vzz holds 1.33 electrons, and the two across it 1.34 each on average. These counts move charge from anions to cations, so they compare only between sites with like neighbours, and to about 0.03 electron. In our tests such counts followed large changes of a gradient, but not always those of about 10%. In a few test crystals an s electron was worth about −19 mm/s of shift, and a p electron +1.", "The remaining notes are on the crystal's structure and ground state.", "The crystal lies 6 meV per atom above another structure of this formula, one from our own calculations in space group C2/m."]}, "run_times": {"this_property": ["r²SCAN+rVV10 single point with electric field gradients, 2 runs (10 atoms): 13 s (726 k-points) and 20 s (1,440 k-points) on 16 vCPUs (AMD EPYC).", "r²SCAN+rVV10 single point (10 atoms, 300 k-points): 36 s on 4 vCPUs (AMD EPYC).", "Together these used 11 vCPU-minutes."]}}